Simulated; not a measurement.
{"formula": "LaAuTe2", "space_group": "Pm", "property": "Bader charges", "method": {"name": "r²SCAN+rVV10, with Bader's analysis of the density", "program": "our DFT code", "known_error": "In our tests on over 100 crystals, our DFT code's and VASP's mean charges of an element differed by 0.01 e in the median, and by about 0.3 e at most, in perchlorates, where our DFT code's match a calculation with all the electrons."}, "notes": ["Sites are numbered by element in the order of the structure's list, and are given only where an element's atoms differ by 0.05 e or more.", "A Bader charge is not an oxidation state: in a salt it's usually smaller, and in an alloy it also counts how the atoms share the space.", "Our own script averages the atoms' charges, and gives any maximum of the density on a bond between two like atoms of a non-metal or metalloid to those atoms.", "The values leave out spin–orbit coupling.", "The remaining notes are on the crystal's structure and ground state.", "Without spin–orbit coupling, a narrow gap in r²SCAN+rVV10 of a compound of Sb, Te, Hg or Tl can be too wide as well as too narrow."], "values": {"mean_charges_e": {"La": 1.72, "Au": -0.58, "Te": -0.57}, "charges_of_unlike_sites_e": {"Te1": -0.41, "Te2": -0.73}, "mean_basin_volumes_Å3": {"La": 22.9, "Au": 27.4, "Te": 35.5}}, "structure": {"cell": {"a": 4.2, "b": 4.582, "c": 6.6, "beta": 107.2}, "sites": [["La", "1a", 0, 0, 0], ["Au", "1b", 0.404, 0.5, 0.7695], ["Te", "1a", 0.2533, 0, 0.5608], ["Te", "1b", 0.5957, 0.5, 0.1953]], "relaxed_in": "r²SCAN+rVV10", "starting_structure": "a calculated one from the Alexandria database"}, "ground_state": {"method": "r²SCAN+rVV10", "program": "our DFT code", "energy_above_hull_meV_per_atom": 129, "magnetic_order": "none"}, "notes_on_the_results": {"notes": ["The remaining notes are on the crystal's structure and ground state.", "Another structure of this formula, one from OQMD in space group Pbcm, lies 104 meV per atom below the crystal."]}, "run_times": {"this_property": ["Our DFT code, r²SCAN+rVV10 single point with Bader charges (4 atoms, 324 k-points): 16 s on 4 vCPUs (AMD EPYC)."]}}